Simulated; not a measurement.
{"formula": "Cr3RuRh2", "space_group": "P4/mmm", "property": "orbital make-up of the electronic states", "method": {"name": "r²SCAN, with Löwdin's projections of the states", "program": "our DFT code", "known_error": "In our tests on 61 crystals, our DFT code and VASP agreed within 0.05 eV on a centre and 1 point on a share nine times in ten, but another choice of orbitals often changes a share by 10 to 60% of itself, and typically moves a centre by 0.1 eV, or by 0.3 for an early metal's d and 0.7 for a metal's p."}, "notes": ["Our DFT code projects the states on free atoms' orbitals, made orthogonal by Löwdin's method, and our own script averages over energy, so counts and shares are approximate.", "A shell's centre is the mean energy of the middle 80% of its filled states, over all its element's atoms, and its marks are the means around their 10% and 90% points. Its count includes its share of the bonds, so a formally empty shell has one too.", "Energies are from the Fermi level, and states are counted down to −12 eV, or −17 for Cr 3d. A shell may have gaps between its marks, so its centre is a mean and needn't be a level. Weight in a distant band can pull a mark far out, and the centre too.", "Densities of states are of both spins, and are converged to about 5%, except beside narrow peaks and in dips. Those at the Fermi level are averaged over about 0.1 eV, so beside a steep edge they take in its tail.", "The rest of the states lies in shells that aren't named, such as most elements' outer s, or in no orbital, as between the atoms. Most metals' empty p shells aren't projected on, so their neighbours' counts and shares take in part of that weight.", "The remaining notes are on the crystal's structure and ground state.", "r²SCAN puts the magnetic metals Cr, Fe and Co too low in energy beside many of their compounds, so one that has been made can seem unstable, most of all where that element is among its competing phases.", "r²SCAN can give a metal moments that are too large, or that the real one lacks, and can choose the wrong order.", "r²SCAN's large moments on Cr made several metals' volumes over 5% too large in our tests."], "structure": {"cell": {"a": 2.714, "c": 11.007}, "sites": [["Cr", "1a", 0, 0, 0], ["Cr", "2g", 0, 0, 0.3341], ["Ru", "1d", 0.5, 0.5, 0.5], ["Rh", "2h", 0.5, 0.5, 0.1677]], "relaxed_in": "r²SCAN", "starting_structure": "a calculated one from the Alexandria database"}, "values": {"filled_shells": {"Cr 3d": {"electrons_per_atom": 4.9, "centre_eV": -1.99, "lower_mark_eV": -4.3, "upper_mark_eV": -0.4}, "Ru 4d": {"electrons_per_atom": 7.3, "centre_eV": -2.63, "lower_mark_eV": -4.6, "upper_mark_eV": -0.6}, "Rh 4d": {"electrons_per_atom": 8.3, "centre_eV": -2.86, "lower_mark_eV": -4.7, "upper_mark_eV": -0.8}}, "states_at_the_fermi_level_per_eV_per_atom": 1.08, "mean_states_per_eV_per_atom_in_ranges_from_the_fermi_level": {"−1.5 to 0 eV": 1.47, "−0.3 to 0 eV": 0.96, "0 to 0.3 eV": 1.05, "0 to 1.5 eV": 0.72}, "shares_at_the_fermi_level_percent": {"Cr 3d": 47, "Rh 4d": 21, "Ru 4d": 17, "the rest": 15}, "states_at_the_fermi_level_per_eV_per_atom_of_its_element": {"Cr 3d": 1.01, "Ru 4d": 1.1, "Rh 4d": 0.69}}, "ground_state": {"method": "r²SCAN", "program": "our DFT code", "energy_above_hull_meV_per_atom": 66, "magnetic_order": "antiferromagnetic"}, "notes_on_the_results": {"notes": ["Within 1.5 eV of the Fermi level the density of states, per eV and atom and averaged over about 0.1 eV, is highest (2.23) at −0.60 eV. It stays above half of that from −2.83 to −0.33 eV, which reaches beyond those 1.5 eV. Within 1.5 eV of the Fermi level it is lowest (0.42) at the upper end of that range."]}, "run_times": {"this_property": ["Our DFT code, r²SCAN single point with density of states (12 atoms, 324 k-points, 1,734-point k-mesh for the density of states, spin-polarised): 22 s on 16 vCPUs (AMD EPYC)."]}}